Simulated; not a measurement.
{"formula": "Ca2IrZn7", "space_group": "P-4m2", "property": "optical response and colour of a metal", "method": {"name": "r²SCAN", "program": "dft", "known_error": "In our tests on 21 metals, its reflectance near 633 nm missed the measured one by 4 percentage points in the median, but by 19 to 28 in copper, TiN and AuAl₂, and in an earlier test by 38 in VN."}, "notes": ["The spectrum is that of independent particles, without local fields or spin–orbit coupling. The free electrons' damping isn't calculated, but taken as 0.1 eV. The transitions between bands are smeared by 0.1 eV, and their lifetimes, which would smooth peaks and dips, are left out.", "A reflectance is a flat surface's at normal incidence, and the colour is that of its mirror reflection in daylight. They and ε are means over polarisations. The film is free-standing and has that mean ε, and the sunlight is AM1.5G. The sphere is far smaller than the wavelength, and a value for a range is a mean over photon energy.", "The lowest plasmon is taken as the first energy at which ε₁ rises through zero with an ε₂ under 2, or under 5 if that zero is sharp. The strongest peak of energy loss can lie far higher. Over 8 eV ε₁ often grazes zero, so the plasmon can be many eV wide, and another zero could have counted. Its energy hasn't been tested against measurement."], "values": {"unscreened_plasma_energy_of_free_electrons_eV": 5.21, "least_unscreened_plasma_energy_over_polarisations_eV": 2.41, "polarisation_of_plasmon_and_onset": "across c", "lowest_plasmon_eV": 12.84, "interband_onset_eV": null, "reflectance_percent": {"450 nm": 61, "550 nm": 70, "633 nm": 72, "650 nm": 73}, "permittivity_at_633_nm": {"ε1": -13, "ε2": 12}, "interband_ε2": {"0.5 eV": 93, "0.75 eV": 71, "1 eV": 54, "1.25 eV": 30, "1.5 eV": 20, "2 eV": 12, "3 eV": 7.0, "5 eV": 5.3}, "plasmonic_quality_−ε1/ε2_at_633_nm": 1.1, "colour_CIELAB": {"L*": 86, "a*": -1, "b*": 7, "C*": 7}, "sunlight_absorbed_by_an_opaque_piece_percent": 25, "daylight_through_a_10_nm_film_percent": 33, "width_of_hyperbolic_range_eV": 0.0, "absorption_of_a_small_sphere_in_water_um2_per_um3": {"400 to 700 nm": 23, "700 to 1350 nm": 2.7}, "mean_interband_ε2_from_800_to_2500_nm": 50}, "structure": {"cell": {"a": 4.019, "c": 11.141}, "sites": [["Ca", "2g", 0, 0.5, 0.247], ["Ir", "1a", 0, 0, 0], ["Zn", "1b", 0.5, 0.5, 0], ["Zn", "1c", 0.5, 0.5, 0.5], ["Zn", "1d", 0, 0, 0.5], ["Zn", "2g", 0, 0.5, 0.64], ["Zn", "2g", 0, 0.5, 0.8639]], "relaxed_in": "r²SCAN", "starting_structure": "a calculated one from the Alexandria database"}, "ground_state": {"method": "r²SCAN", "program": "dft", "energy_above_hull_meV_per_atom": 65, "magnetic_order": "none"}, "notes_on_the_results": {"notes": ["The free electrons' plasma energy is 5.21 eV (6.1 across c and 2.4 along c). The plasmon is given for light polarised across c, where the crystal conducts best. With the transitions between bands, the lowest plasmon lies at 12.84 eV, where that polarisation's ε₁ rises through zero and ε₂, with the free electrons' part, is 0.81.", "Up to 8 eV, the mean ε₂ of the transitions between bands has a local peak of 7.8 at 4.2 eV. For light polarised across c, the ε₂ of the transitions between bands is already over 1 at 0.3 eV, the lowest energy that is looked at, so no onset is given. A clear window, in which it stays under 1 just above the plasmon, is looked for only where the plasmon lies under 5 eV.", "At 633 nm, depending on the polarisation, it reflects 73% across c and 69% along c, a contrast of 4 points.", "Between 0.5 and 5 eV, a small sphere of it in water absorbs with its most prominent peak at 3.68 eV, where its cross-section for each volume is 69 μm² per μm³ and ε is −2.9 + 5.3i for the polarisation that absorbs most. By 5 eV that cross-section has risen further, to 103. The sphere's plasmon needs ε₁ near −3.5 and a small ε₂.", "From 0.49 eV to 0.84 eV, ε₁ is negative for one polarisation and positive for another, and that is the widest of several such stretches. But to count as hyperbolic it has to be larger in size than ε₂ in both, and no such range is 0.05 eV wide. Within that stretch it comes nearest at 0.68 eV, where ε is −88 + 71i across c and 23 + 93i along c."]}, "run_times": {"this_property": ["r²SCAN single point with independent-particle optics (10 atoms, 324 k-points, 162-point k-mesh for the optics, 132 bands, k·p interpolation between the k-points): 1.8 min on 4 vCPUs (AMD EPYC)."]}}